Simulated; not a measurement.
{"formula": "V2GeC", "space_group": "P6_3/mmc", "property": "the optical frequencies, with the atoms that move in each", "method": {"name": "lattice dynamics at Γ, starting from the crystal as relaxed in rVV10", "program": "VASP 6.6.1", "run_in": "rVV10", "as_run": ["VASP calculated the vibrations at Γ from displacements in rVV10, for the relaxed crystal."], "in_general": "The harmonic frequencies at the zone centre of the primitive cell are calculated in the ground state's own method and magnetic order, for a metal or an insulator. They leave out the longitudinal shift, anharmonicity and the rest of the zone, so they can't show that a crystal is stable. Against 15 or more crystals' measurements, r²SCAN's and HSE06's highest frequency was typically 2 or 3% off, more if soft. Our DFT code gives the force constants, or VASP the forces on displaced atoms, from which our own scripts take them. The scripts impose the crystal's symmetry and the acoustic sum rule, and find the modes."}, "notes": ["VASP calculated the vibrations at Γ from displacements in rVV10, for the relaxed crystal."], "structure": {"cell": {"a": 3.029, "c": 12.244}, "sites": [["V", "4f", "1/3", "2/3", 0.5876], ["Ge", "2c", "1/3", "2/3", 0.25], ["C", "2a", 0, 0, 0]], "relaxed_in": "rVV10", "starting_structure": "a calculated one from the Materials Project"}, "values": {"lowest_optical_vibration_at_Γ_in_cm⁻¹": 110, "highest_vibration_at_Γ_without_the_longitudinal_shift_in_cm⁻¹": 656}, "notes_on_the_results": {"notes": ["Optical vibrations at Γ in cm⁻¹, each with the element that has the largest share of its kinetic energy: 110 (×2, 97% Ge), 112 (×2, 90% V), 148 (×2, 61% Ge), 154 (91% V), 188 (89% Ge), 250 (×2, 97% V), 254 (×2, 100% V), 273 (61% Ge), 308 (100% V), 342 (89% V), 600 (91% C), 601 (90% C), 653 (×2, 90% C), 656 (×2, 90% C).", "Each element's frequency in cm⁻¹, if one of its atoms moved in every primitive cell, all in step, with the other atoms held, as a root mean square over sites and directions: V 254, Ge 155 and C 607. That leaves out the forces between an atom and its own copies, the nearest 3.0 Å away, so an atom that moved alone could be far faster. The root mean square of all the frequencies at Γ, with the three acoustic ones as zero, is 361 cm⁻¹."]}, "run_times": {"this_calculation": ["VASP, rVV10 forces in one displaced cell for Γ phonons, 5 runs (8 atoms, 1,024 k-points): 3.8 to 6.4 min each on 16 vCPUs (AMD EPYC), summing to 27 min."]}}